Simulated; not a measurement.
{"formula": "LiFeI4", "space_group": "P-42c", "property": "magnetic ground state among collinear orders", "method": {"name": "r²SCAN+U+rVV10 (U = 2.5 eV on Fe)", "program": "dft", "known_error": "On oxides and halides with a U in our tests, it told rightly whether a magnet has a net moment or is an antiferromagnet in 158 of 184, missed measured ordered moments by 0.3 μB on average, and gave an order to 10 of 11 that really have none. Its competing phases and elements may have used any of our builds. Put on one zero, their energies agreed within 0.13 meV per atom in nine of ten, but about one magnetic run in fifty ended in another state."}, "notes": ["The moments are spins alone, and a site's is that within a sphere whose radius is about 0.4 of its atom's shortest bond.", "The values with spin–orbit coupling rest on a further run, with no atom moved and the spins started along c. All the others leave it out.", "In our tests on five chlorides and bromides, the gap in r²SCAN with a U was up to 1.5 eV too narrow.", "With spin–orbit coupling a gap in r²SCAN+U+rVV10 is usually too narrow, so it needn't be nearer the real one than the gap without."], "caution": "Some of these results are doubtful; see the notes after them.", "values": {"magnetic_order": "antiferromagnetic", "kind_of_order_is_decided_in_this_method": true, "net_moment_μB_per_formula_unit": 0.0, "site_moments_μB": {"Fe": [3.84, -3.84], "I": [0.11, -0.11]}, "with_spin_orbit": {"sizes_of_spin_moments_μB": {"Fe": 3.82}}, "without_it_on_the_same_k_points": {"sizes_of_spin_moments_μB": {"Fe": 3.84}}, "list_of_orders": [{"order": "the ground state's order (spins opposed in none of the Fe–Fe pairs at 6.25 Å and all at 7.32 Å)", "energy_meV_per_magnetic_atom": -10.3}, {"order": "spins opposed in half of the Fe–Fe pairs at 6.25 Å and half at 7.32 Å", "energy_meV_per_magnetic_atom": -9.4}, {"order": "spins opposed in all of the Fe–Fe pairs at 6.25 Å and half at 7.32 Å", "energy_meV_per_magnetic_atom": -6.8}, {"order": "spins opposed in none of the Fe–Fe pairs at 6.25 Å and half at 7.32 Å", "energy_meV_per_magnetic_atom": -5.1}, {"order": "parallel spins", "energy_meV_per_magnetic_atom": 0}]}, "structure": {"cell": {"a": 6.23, "c": 11.718}, "sites": [["Li", "2e", 0, 0, 0], ["Fe", "2b", 0.5, 0, 0.25], ["I", "8n", 0.2512, 0.2688, 0.6274]], "relaxed_in": "r²SCAN+U+rVV10 (U = 2.5 eV on Fe)", "starting_structure": "a calculated one, made by putting other elements into a structure from the Materials Project or the Crystallography Open Database and relaxing it with the learned potential PET-OMat"}, "ground_state": {"method": "r²SCAN+U+rVV10", "program": "dft", "energy_above_hull_meV_per_atom": 64}, "notes_on_the_results": {"notes": ["By their coarse meshes of k-points, the list's energies can be several meV off.", "Spins are parallel out to 6.23 Å, and opposed in all of the Fe–Fe pairs at 7.33 Å and in none at 8.81 Å. The spins form alternating (001) layers, 5.9 Å apart. With its spins parallel, the net moment is 5.00 μB per formula unit, which counts the spin outside the spheres too.", "This is the lowest state found from seven collinear starts. The list's distances and energies, per Fe, are from rougher runs with fewer k-points, on the structure relaxed from parallel spins. With the two compared states relaxed and with the full k-points, this state lies 10.5 meV per Fe below parallel spins. The list leaves out the state without moments, which lies at +3412."]}}